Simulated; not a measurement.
{"formula": "Cu6OF11", "space_group": "P1", "property": "Bader charges", "method": {"name": "r²SCAN, with Bader's analysis of the density", "program": "our DFT code", "known_error": "In our tests on over 100 crystals, our DFT code's and VASP's mean charges of an element differed by 0.01 e in the median, and by about 0.3 e at most, in perchlorates, where our DFT code's match a calculation with all the electrons."}, "notes": ["Sites are numbered by element in the order of the structure's list, and are given only where an element's atoms differ by 0.05 e or more.", "A Bader charge is not an oxidation state: in a salt it's usually smaller, and in an alloy it also counts how the atoms share the space.", "Our own script averages the atoms' charges, and gives any maximum of the density on a bond between two like atoms of a non-metal or metalloid to those atoms.", "Electrons between the atoms, as in an electride, count as an atom's unless the density has a maximum there.", "The remaining notes are on the crystal's structure and ground state.", "Without a U, r²SCAN can turn an insulating oxide or halide with moments into a metal.", "r²SCAN can give a metal moments that are too large, or that the real one lacks, and can choose the wrong order."], "caution": "The crystal's structure or ground state is in some doubt; see the notes after the results.", "structure": {"cell": {"a": 3.235, "b": 6.376, "c": 10.297, "alpha": 108.02, "beta": 93.79, "gamma": 93.58}, "sites": [["Cu", "1a", 0, 0, 0], ["Cu", "1a", 0.0038, 0.3339, 0.6645], ["Cu", "1a", 0.4979, 0.8354, 0.6655], ["Cu", "1a", 0.5026, 0.4996, 0.9986], ["Cu", "1a", 0.516, 0.1456, 0.3313], ["Cu", "1a", 0.9948, 0.6795, 0.3322], ["O", "1a", 0.0081, 0.9641, 0.3228], ["F", "1a", 0.0393, 0.6275, 0.6592], ["F", "1a", 0.0423, 0.2927, 0.9925], ["F", "1a", 0.4487, 0.7494, 0.4699], ["F", "1a", 0.4619, 0.4087, 0.8024], ["F", "1a", 0.4645, 0.0755, 0.135], ["F", "1a", 0.5461, 0.2589, 0.5266], ["F", "1a", 0.5423, 0.9237, 0.8611], ["F", "1a", 0.5403, 0.5904, 0.1944], ["F", "1a", 0.9594, 0.0417, 0.6721], ["F", "1a", 0.9632, 0.7047, 1.003], ["F", "1a", 0.9846, 0.3761, 0.3351]], "relaxed_in": "r²SCAN", "starting_structure": "a calculated one from the Materials Project"}, "values": {"mean_charges_e": {"Cu": 1.44, "O": -0.88, "F": -0.71}, "charges_of_unlike_sites_e": {"Cu1": 1.43, "Cu2": 1.43, "Cu3": 1.44, "Cu4": 1.44, "Cu5": 1.5, "Cu6": 1.42}, "mean_basin_volumes_Å3": {"Cu": 8.9, "O": 12.8, "F": 12.3}}, "ground_state": {"method": "r²SCAN", "program": "our DFT code", "energy_above_hull_meV_per_atom": 44, "magnetic_order": "ferrimagnetic", "kind_of_order_is_decided_in_this_method": false}, "notes_on_the_results": {"notes": ["The remaining notes are on the crystal's structure and ground state.", "Another structure of this formula, one from the Materials Project in space group P1 too but with its atoms arranged differently, lies 5 meV per atom below the crystal.", "The magnetic order is undecided, since the lowest states are too close to rank with confidence.", "The gap depends on the order: in r²SCAN and on the same k-points, another state, with opposed spins and no net moment, has a gap of 0.23 eV.", "Against the structure on which the magnetic orders were first compared, the lowest one's relaxation strains the crystal by up to 1.1% and shifts atoms by up to 0.14 Å."]}, "run_times": {"this_property": ["Our DFT code, r²SCAN single point with Bader charges (18 atoms, 576 k-points, spin-polarised): 9.1 min on 16 vCPUs (Intel Xeon)."]}}